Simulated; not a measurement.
{"formula": "V2NiPd6", "space_group": "Fmmm", "property": "plasma frequency and Fermi velocity", "method": {"name": "r²SCAN", "program": "The DFT code and BoltzTraP2 26.3.1", "known_error": "In our tests on 28 metals, its plasma frequencies missed the measured ones by 13% in the median and were mostly too high, most of all in the magnets Fe and FeSn, at 1.7 and 2.6 times the measured."}, "notes": ["BoltzTraP2 interpolated the bands from 790 irreducible k-points. The sums over the Fermi surface are at 300 K, without spin–orbit coupling. The plasma frequency is Drude's, unscreened. All electrons are taken to have one mean free path λ, which isn't calculated. Correlations that make electrons heavier are left out.", "These are the figures of the magnetic order that is given, and can change much with that order.", "The remaining notes are on the crystal's structure and ground state.", "r²SCAN can give a metal moments that are too large, or that the real one lacks, and can choose the wrong order."], "caution": "The crystal's structure or ground state is in some doubt; see the notes after the results.", "values": {"plasma_frequency_eV": 3.84, "rms_fermi_velocity_1e5_m_per_s": 3.38, "resistivity_times_mean_free_path_1e-16_ohm_m2": 13.6, "lowest_plasma_frequency_eV": 3.64, "highest_plasma_frequency_eV": 4.06, "resistivity_times_mean_free_path_along_best_axis_1e-16_ohm_m2": 13.0, "resistivity_times_mean_free_path_along_worst_axis_1e-16_ohm_m2": 15.2, "spin_polarisation_of_current_percent": -32}, "structure": {"cell": {"a": 3.894, "b": 11.24, "c": 11.597}, "sites": [["V", "8i", 0, 0, 0.3418], ["Ni", "4a", 0, 0, 0], ["Pd", "8h", 0, 0.3402, 0], ["Pd", "16m", 0, 0.1553, 0.1674]], "relaxed_in": "r²SCAN", "starting_structure": "a calculated one from the Alexandria database"}, "ground_state": {"method": "r²SCAN", "program": "dft", "energy_above_hull_meV_per_atom": 9, "magnetic_order": "ferrimagnetic", "kind_of_order_is_decided_in_this_method": false}, "notes_on_the_results": {"notes": ["The plasma frequency is 4.06 eV along a, 3.82 along c and 3.64 along b, with a root mean square of 3.84.", "The resistivity times λ is 13.0 × 10⁻¹⁶ Ω m² along a, 13.0 along b and 15.2 along c, with a harmonic mean of 13.6.", "The mean plasma frequency is 2.24 eV for the majority spin and 3.12 eV for the minority spin, which add in squares. In these sums the two spins have 0.53 and 0.17 states per eV and atom, with root-mean-square velocities of 2.26 and 5.60 × 10⁵ m/s. With one relaxation time, the current's spin polarisation is 32%, in favour of the minority spin.", "The remaining notes are on the crystal's structure and ground state.", "The magnetic order is undecided, since the lowest states are too close to rank with confidence."]}, "run_times": {"this_property": ["r²SCAN single point with band energies, 6 runs (9 atoms, 648 k-points, spin-polarised): from 19 s (bands at 121 k-points) to 37 s (bands at 320 k-points) on 16 vCPUs (AMD EPYC), summing to 2.7 min.", "BoltzTraP2, band interpolation and Boltzmann transport, 3 runs (9 atoms, 15 bands): from 14 s (121 irreducible k-points) to 15 s (790 irreducible k-points) on 4 vCPUs (AMD EPYC), summing to 43 s.", "Together these used 46 vCPU-minutes."]}}